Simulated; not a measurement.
{"formula": "Ac3Mg2TaO9", "space_group": "P-3m1", "property": "electric field gradients and quadrupole couplings", "method": {"name": "r²SCAN", "program": "dft", "known_error": "In our tests on 74 crystals, 83 quadrupole couplings of various elements lay typically 10% from the measured ones, and within 25% four times in five, though small ones can be far off."}, "notes": ["The gradients are for atoms at rest. Vzz is the tensor's principal value of largest size. A coupling is the size of eQVzz/h, for the isotope's tabulated quadrupole moment Q (Stone, IAEA, INDC(NDS)-0833, 2021). A site's number counts its element's sites in the structure's order.", "Spin–orbit coupling is left out, which can move the gradients at and beside Ta. In our tests it moved some heavy elements' by next to nothing, and Bi's in Bi₂Se₃ by over half.", "We haven't compared a gradient at Ac1 and Ac2 with measurement, so the known error doesn't cover it.", "The remaining notes are on the crystal's structure and ground state.", "In a wide-gap oxide of Ti, V, Nb, Ta, Mo or W, the gap in r²SCAN is typically 0 to 15% below the measured edge of absorption, by our tests.", "With spin–orbit coupling a gap in r²SCAN is usually too narrow, so it needn't be nearer the real one than the gap without."], "values": {"sites": {"Mg": {"Vzz_1e21_V_per_m2": 0.007, "asymmetry": 0.0, "Vzz_axis": "along c", "isotope": "25Mg", "quadrupole_coupling_size_MHz": 0.032, "highest_NQR_line_MHz": 0.01}, "Ac1": {"Vzz_1e21_V_per_m2": 8.56, "asymmetry": 0.0}, "Ac2": {"Vzz_1e21_V_per_m2": -2.89, "asymmetry": 0.0}, "Ta": {"Vzz_1e21_V_per_m2": -4.11, "asymmetry": 0.0, "isotope": "181Ta", "quadrupole_coupling_size_MHz": 315, "highest_NQR_line_MHz": 67.5}, "O1": {"Vzz_1e21_V_per_m2": -2.68, "asymmetry": 0.28, "isotope": "17O", "quadrupole_coupling_size_MHz": 1.66, "highest_NQR_line_MHz": 0.489}, "O2": {"Vzz_1e21_V_per_m2": -1.67, "asymmetry": 0.15, "isotope": "17O", "quadrupole_coupling_size_MHz": 1.04, "highest_NQR_line_MHz": 0.31}}}, "structure": {"cell": {"a": 5.684, "c": 7.001}, "sites": [["Mg", "2d", "1/3", "2/3", 0.1691], ["Ac", "1a", 0, 0, 0], ["Ac", "2d", "1/3", "2/3", 0.7083], ["Ta", "1b", 0, 0, 0.5], ["O", "3e", 0.5, 0, 0], ["O", "6i", 0.1621, 0.8379, 0.3344]], "relaxed_in": "r²SCAN", "starting_structure": "a calculated one from the Alexandria database"}, "ground_state": {"method": "r²SCAN", "program": "dft", "energy_above_hull_meV_per_atom": 0, "magnetic_order": "none"}, "run_times": {"this_property": ["r²SCAN single point with electric field gradients (15 atoms, 243 k-points): 9 s on 4 vCPUs (AMD EPYC)."]}}